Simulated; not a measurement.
{"formula": "MoAl5", "space_group": "P6_322", "property": "surface energy and work function", "of": {"face": "(0 0 0 1)", "terminations": ["MoAl2, with 3 Al at 2.21 Å beneath it as cut", "3 Al, with MoAl2 at 2.21 Å beneath it as cut"]}, "method": {"name": "r²SCAN on a slab", "program": "dft", "known_error": "In our r²SCAN tests, work functions were 0.2 eV too low on average and up to 0.7 (37 faces of 16 crystals), and five elements' mean surface energies within 21% of measurement; compounds' are untested."}, "notes": ["The surface stress is rough: in our test on one face of a metal, it went from 0.8 to 1.9 N/m with the mesh and the thickness.", "The cut breaks 29.2 Al–Al (2.74 to 2.75 Å) and 14.6 Mo–Al (2.74 Å) bonds per nm², for the two new faces together.", "The slab's two sides differ, so its energy and stress are their means, and any pair of numbers is in the order of the terminations.", "The slab is bare and stoichiometric. A learned potential (PET-OMat) chose its cut and starting positions, from which r²SCAN relaxed it, with its middle held. A reconstruction may have been missed, and no other thickness was tried."], "caution": "Some of these results are doubtful; see the notes after them.", "values": {"mean_surface_energy_J_per_m2": 1.68, "work_function_eV": [4.13, 4.31], "mean_tensile_surface_stress_averaged_over_directions_N_per_m": 3.5, "outer_atoms_move_out_from_slab_middle_A": [{"Mo": -0.15, "Al": 0.11}, {"Al": 0.09}]}, "structure": {"cell": {"a": 4.873, "c": 8.83}, "sites": [["Mo", "2c", "1/3", "2/3", 0.25], ["Al", "2b", 0, 0, 0.25], ["Al", "2d", "1/3", "2/3", 0.75], ["Al", "6g", 0.6629, 0, 0]], "relaxed_in": "r²SCAN", "starting_structure": "a measured one from the Crystallography Open Database", "slab": {"atoms": 24, "thickness_A": 17.7, "surface_cell": {"a": 4.87, "b": 4.87, "gamma": 120.0}}}, "ground_state": {"method": "r²SCAN", "program": "dft", "energy_above_hull_meV_per_atom": 0, "magnetic_order": "none"}, "notes_on_the_results": {"notes": ["The final run, on a finer mesh than the relaxation's, leaves forces of up to 0.11 eV/Å, so the moves are rough."]}, "run_times": {"this_property": ["The learned potential PET-OMat, first guess at the structure, which DFT may not use (12 atoms): 8 s on 4 vCPUs (Intel Xeon).", "The learned potential PET-OMat, screening and relaxations of candidate slabs, 3 runs (at most 112 atoms): from 29 s (1 face) to 3.2 min (14 faces) on 16 vCPUs (AMD EPYC), summing to 4.4 min.", "r²SCAN relaxation in a fixed cell, 4 runs (cell with vacuum): from 31 s (24 atoms, 64 k-points, 5 steps) to 5.2 min (60 atoms, 25 k-points, 5 steps) on 16 vCPUs, summing to 11 min.", "r²SCAN single point, 6 runs: from 9 s (24 atoms, 144 k-points, cell with vacuum) to 83 s (60 atoms, 49 k-points, cell with vacuum) on 16 vCPUs, summing to 4.2 min.", "r²SCAN single point (12 atoms, 1,152 k-points): 15 s on 4 vCPUs (AMD EPYC).", "Together these used 5.3 vCPU-hours.", "These runs were for 4 cuts of its faces together."]}}